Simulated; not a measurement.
{"formula": "ZrTi3Pd2", "space_group": "P4mm", "property": "relaxed structure and formation energy", "method": {"name": "r²SCAN", "program": "dft", "known_error": "On alloys and other crystals with few anions or none in our tests, it missed measured formation enthalpies by 0.05 eV per atom and volumes by 1.5% on average. Its competing phases and elements may have used any of our builds. Put on one zero, their energies agreed within 0.13 meV per atom in nine of ten, but about one magnetic run in fifty ended in another state."}, "notes": ["A learned potential took the relaxation's first steps, and DFT finished it. No distortion of lower symmetry was looked for, except any that an order of spins or orbitals brings, so the crystal may be unstable against one.", "The hull is built from a list of measured and predicted phases of these elements, in the same method. Most of those were relaxed by a learned potential and then loosely by DFT, which in a few left the potential's cell as it was.", "In our tests the cohesive energies of 22 transition metals missed by 0.4 eV per atom on average, and a compound carries its elements' errors in proportion.", "The states at the Fermi level are averaged over about 0.1 eV.", "A label such as Ti1 counts that element's sites, in the structure's order.", "The formation energy is relative to ω-Zr (lower in r²SCAN than its usual form), ω-Ti (lower in r²SCAN than its usual form) and fcc Pd (ferromagnetic in r²SCAN, unlike the real metal; the moments lower that metal by about 10 meV per Pd atom).", "Our list of phases has no other structure of this formula, so none was compared."], "values": {"formation_energy_eV_per_atom": -0.448, "energy_above_hull_meV_per_atom": 14, "cohesive_energy_eV_per_atom": 5.11, "band_gap_eV": 0.0, "states_at_fermi_level_per_eV_per_atom": 0.73, "unenhanced_sommerfeld_coefficient_mJ_per_K2_per_mol_of_atoms": 1.72, "density_g_per_cm3": 7.3, "volume_Å3_per_atom": 16.98, "magnetic_order": "none", "dimensions_of_bonding": 3, "is_polar": true, "nearest_neighbours_Å": {"Ti–Pd": 2.69, "Zr–Ti": 2.97}, "neighbours": {"Zr": "5 Ti (4 at 2.97 and 1 at 3.55 Å), 4 Pd at 2.99 Å and 4 Zr at 3.12 Å", "Ti1": "4 Pd at 2.69 Å, 8 Ti (4 at 2.79 and 4 at 3.12 Å) and 1 Zr at 3.55 Å [1 more Pd at 3.34 Å]", "Ti2": "5 Pd (4 at 2.74 and 1 at 3.25 Å) and 9 Ti (4 at 2.79, 4 at 3.12 and 1 at 3.22 Å)", "Ti3": "4 Pd at 2.72 Å, 4 Zr at 2.97 Å and 5 Ti (4 at 3.12 and 1 at 3.22 Å)", "Pd1": "8 Ti (4 at 2.72 and 4 at 2.74 Å) and 4 Pd at 3.12 Å", "Pd2": "5 Ti (4 at 2.69 and 1 at 3.25 Å), 4 Zr at 2.99 Å and 4 Pd at 3.12 Å"}, "lowest_mixture_of_other_formulas": [{"formula": "Ti2Pd", "space_group": "I4/mmm", "share_of_atoms": 0.75, "formation_energy_eV_per_atom": -0.453, "structure_is_from": "the Materials Project"}, {"formula": "Zr2Pd", "space_group": "I4/mmm", "share_of_atoms": 0.25, "formation_energy_eV_per_atom": -0.49, "structure_is_from": "the Materials Project"}], "energy_above_that_mixture_meV_per_atom": 14}, "structure": {"cell": {"a": 3.12, "c": 10.466}, "sites": [["Zr", "1a", 0, 0, 0], ["Ti", "1a", 0, 0, 0.339], ["Ti", "1b", 0.5, 0.5, 0.5028], ["Ti", "1b", 0.5, 0.5, 0.8104], ["Pd", "1a", 0, 0, 0.6577], ["Pd", "1b", 0.5, 0.5, 0.1927]], "relaxed_in": "r²SCAN", "before_relaxation": {"source": "a calculated one from the Open Quantum Materials Database", "space_group": "P4mm", "cell": {"a": 3.143, "c": 10.323}, "sites": [["Zr", "1a", 0, 0, 0], ["Ti", "1a", 0, 0, 0.3406], ["Ti", "1b", 0.5, 0.5, 0.5023], ["Ti", "1b", 0.5, 0.5, 0.8117], ["Pd", "1a", 0, 0, 0.6581], ["Pd", "1b", 0.5, 0.5, 0.1922]]}}, "notes_on_the_results": {"notes": ["The relaxed crystal is itself among the listed phases, one from OQMD.", "No lower state came from starting with parallel or opposed spins."]}, "run_times": {"relaxation_and_ground_state": ["The learned potential PET-MAD, first guess at the structure, which DFT may not use (6 atoms): 13 s on 4 vCPUs (AMD EPYC).", "r²SCAN single point, 13 runs: from 10 s (6 atoms, 324 k-points, light settings) to 48 s (12 atoms, 200 k-points, spin-polarised, light settings) on 4 vCPUs (AMD EPYC), summing to 4.7 min.", "r²SCAN relaxation (6 atoms, 392 k-points, 7 steps): 28 s on 4 vCPUs (AMD EPYC).", "r²SCAN relaxation (6 atoms, 864 k-points, 6 steps): 14 s on 16 vCPUs (AMD EPYC).", "r²SCAN single point with band energies (6 atoms, 486 k-points, bands at 207 k-points): 27 s on 4 vCPUs (AMD EPYC).", "Together these used 27 vCPU-minutes."]}}